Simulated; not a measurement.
{"formula": "FeS2", "space_group": "Pa-3", "property": "the elastic constants, and the bulk, shear and Young's moduli", "method": {"name": "small strains, starting from the crystal as relaxed in BLYP", "program": "our DFT code", "run_in": "BLYP", "as_run": ["Our DFT code strained the relaxed crystal, in BLYP."], "in_general": "The cell is strained slightly along each independent direction, its atoms are relaxed, and the elastic constants are read from the stresses, in the ground state's own method and magnetic order. The moduli are Hill's means for a dense polycrystal at 0 K. They say how a perfect crystal gives at first, and nothing of when it yields or breaks. Our DFT code, VASP or ABINIT gives the forces and stresses, and our own scripts fit the constants to them. Outside our DFT code they also relax the atoms, and they correct VASP's stress for its cutoff."}, "notes": ["Our DFT code strained the relaxed crystal, in BLYP."], "structure": {"cell": {"a": 5.539}, "sites": [["Fe", "4a", 0, 0, 0], ["S", "8c", 0.3837, 0.3837, 0.3837]], "relaxed_in": "BLYP", "starting_structure": "a measured one from the Crystallography Open Database"}, "values": {"bulk_modulus_in_GPa": 125, "shear_modulus_in_GPa": 112, "Young's_modulus_in_GPa": 259}, "notes_on_the_results": {"notes": ["Elastic constants in GPa (atoms relaxed under strains of about 1%): C₁₁ = 318, C₁₂ = 28.7, C₄₄ = 94.4.", "A polycrystal, by Hill's mean: bulk modulus 125 GPa, shear modulus 112 GPa, Young's modulus 259 GPa, Poisson's ratio 0.16."]}, "run_times": {"this_calculation": ["Our DFT code, BLYP relaxation in a fixed cell for the elastic constants, 2 runs (12 atoms, 432 k-points, 3 steps): 18 s each on 16 vCPUs (Intel Xeon)."]}}